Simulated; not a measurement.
{"formula": "CsErZnSe3", "space_group": "Cmcm", "property": "relaxed structure and ground state", "method": {"name": "LDA", "program": "our DFT code", "in_general": "The crystal is relaxed with density functional theory in our DFT code, a plane-wave PAW code, using LDA, the local density approximation, with spin. DFT starts from a learned potential's guess (PET-MAD or PET-OMat) where that lies near the starting structure, and from the starting structure too where the guess goes far. A few collinear magnetic orders are tried wherever a moment survives, and the relaxation keeps the starting symmetry unless such an order lowers it. All this is at 0 K, for perfectly ordered crystals, without zero-point energy, spin–orbit coupling, a Hubbard U or long-range dispersion forces.", "caveats": ["Holding 4f in the core can leave false steps in formation energy against La and Lu, which keep it in the valence. We haven't measured them in LDA. A frozen 4f shell overstates the lanthanides' contraction. In our r²SCAN tests against measured cells, insulators' volumes were typically 2% too large with Pr or Nd and 1 to 2% too small with Dy to Tm, against 0.5% too large with Y, La or Lu.", "Its PAW files were made for PBE, and in tests two programs' LDA formation energies typically differed by 0.01 eV per atom, and by 0.02 in oxides.", "Our PAW files hold the 4f electrons of Er in the core, as those of a trivalent ion, so its 4f moments and levels are left out unless a method treats that shell by name."]}, "notes": ["Er is calculated as trivalent, with its 4f electrons held in the core, so their moment and levels are left out. Its PAW file is pslibrary's, regenerated by Quantum ESPRESSO 7.5's atomic code with an added f projector that was set by agreement with VASP.", "Holding 4f in the core can leave false steps in formation energy against La and Lu, which keep it in the valence. We haven't measured them in LDA. A frozen 4f shell overstates the lanthanides' contraction. In our r²SCAN tests against measured cells, insulators' volumes were typically 2% too large with Pr or Nd and 1 to 2% too small with Dy to Tm, against 0.5% too large with Y, La or Lu."], "values": {"volume_Å3_per_atom": 27.35, "density_g_per_cm3": 6.1, "formation_energy_eV_per_atom": -1.434, "band_gap_eV": 1.9, "least_direct_gap_eV": 1.99, "magnetic_order_without_4f_moments": "none"}, "structure": {"cell": {"a": 4.015, "b": 15.452, "c": 10.579}, "sites": [["Cs", "4c", 0, 0.2573, 0.25], ["Er", "4a", 0, 0, 0], ["Zn", "4c", 0, 0.5389, 0.25], ["Se", "4c", 0, 0.9429, 0.25], ["Se", "8f", 0, 0.3802, 0.5567]], "relaxed_in": "LDA", "starting_structure": "a measured one from the Crystallography Open Database", "before_relaxation": {"space_group": "Cmcm", "cell": {"a": 4.117, "b": 15.816, "c": 10.857}, "sites": [["Cs", "4c", 0, 0.2589, 0.25], ["Er", "4a", 0, 0, 0], ["Zn", "4c", 0, 0.5405, 0.25], ["Se", "4c", 0, 0.9456, 0.25], ["Se", "8f", 0, 0.3819, 0.5566]]}}, "measured": ["Measured at 153 K: a = 4.117 Å, b = 15.816 Å and c = 10.857 Å (Mitchell et al., Inorganic Chemistry, 2002; COD 4317674). The relaxed volume is 7.2% smaller. In the measured cell, the relaxed fractional coordinates put every atom within 0.05 Å of its measured place."], "notes_on_the_results": {"notes": ["Relaxed CsErZnSe₃: space group Cmcm, 12 atoms in the primitive cell, 27.35 Å³ per atom, 6.10 g/cm³", "Neighbours: Cs has 8 Se (2 at 3.50, 4 at 3.57 and 2 at 3.76 Å). Er has 6 Se (2 at 2.79 and 4 at 2.80 Å) [ErSe₆ octahedron]. Zn has 4 Se (2 at 2.40 and 2 at 2.50 Å) [ZnSe₄ tetrahedron, angles 107 to 117°]. Se1 has 2 Zn at 2.50 Å (107° apart), 2 Er at 2.79 Å and 2 Cs at 3.50 Å. Se2 has 1 Zn at 2.40 Å, 2 Er at 2.80 Å and 3 Cs (2 at 3.57 and 1 at 3.76 Å). The shortest Er–Zn distance is 3.37 Å and Cs–Zn 3.93 Å.", "Formation energy: −1.434 eV per atom, from bcc Cs (space group Im-3m), hcp Er (space group P6_3/mmc), hcp Zn (space group P6_3/mmc) and trigonal Se (space group P3_121).", "Magnetism: no moments survive from a start with parallel spins. Er's 4f moment is left out, since its 4f electrons are held in the core.", "Band gap (LDA): 1.90 eV, indirect, from Γ to the zone-boundary point k = (0, 1, 0). The least direct gap is 1.99 eV, at Γ. Here k is in the reciprocal axes of the conventional cell."]}, "run_times": {"this_calculation": ["The learned potential PET-OMat, first guess at the structure, which DFT may not use (12 atoms): 10 s on 4 vCPUs (AMD EPYC).", "Our DFT code, LDA single point, 2 runs (12 atoms): 19 s (48 k-points, spin-polarised) and 20 s (120 k-points) on 4 vCPUs (Intel Xeon).", "Our DFT code, LDA relaxation (12 atoms, 48 k-points, 8 steps): 84 s on 4 vCPUs (Intel Xeon).", "Our DFT code, LDA single point with band energies, 2 runs (12 atoms, 48 k-points): 15 s (bands at 8 k-points) and 39 s (bands at 52 k-points) on 4 vCPUs (Intel Xeon).", "Together these used 12 vCPU-minutes."]}}